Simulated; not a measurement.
{"formula": "Ti4FeCo5", "space_group": "P4/mmm", "property": "magnetic ground state among collinear orders", "method": {"name": "r²SCAN", "program": "dft", "known_error": "On metals of V to Ni other than oxides and halides in our tests, it told rightly whether a magnet has a net moment or is an antiferromagnet in 82 of 96, made strong magnets' net moments 14% too large on average, and gave moments to 13 of 22 that have no magnetic order. Its competing phases and elements may have used any of our builds. Put on one zero, their energies agreed within 0.13 meV per atom in nine of ten, but about one magnetic run in fifty ended in another state."}, "notes": ["The moments are spins alone, and a site's is that within a sphere whose radius is about 0.4 of its atom's shortest bond.", "A label such as Ti1 counts that element's sites, in the structure's order.", "The polarisation is averaged over about 0.1 eV.", "Moments that are too large can reverse the polarisation's sign, as they do in iron.", "r²SCAN puts the magnetic metals Cr, Fe and Co too low in energy beside many of their compounds, so one that has been made can seem unstable, most of all where that element is among its competing phases.", "In our tests r²SCAN made most magnetic metals' net moments too large, a few by over half. A weak moment can be several times too large, and even a large one may not be real."], "caution": "Some of these results are doubtful; see the notes after them.", "structure": {"cell": {"a": 2.963, "c": 14.765}, "sites": [["Ti", "2g", 0, 0, 0.1945], ["Ti", "2g", 0, 0, 0.3981], ["Fe", "1a", 0, 0, 0], ["Co", "1d", 0.5, 0.5, 0.5], ["Co", "2h", 0.5, 0.5, 0.0922], ["Co", "2h", 0.5, 0.5, 0.2958]], "relaxed_in": "r²SCAN", "starting_structure": "a calculated one from the Alexandria database"}, "values": {"magnetic_order": "ferromagnetic", "kind_of_order_is_decided_in_this_method": true, "net_moment_μB_per_formula_unit": 8.36, "magnetisation_T": 0.75, "site_moments_μB": {"Ti1": -0.3, "Ti2": -0.26, "Fe": 3.16, "Co1": 1.38, "Co2": 1.67, "Co3": 1.42}, "spin_polarisation_at_fermi_level_percent": 57, "list_of_orders": [{"order": "parallel spins", "energy_meV_per_magnetic_atom": 0}, {"order": "spins opposed in none of the Co2–Fe pairs at 2.50 Å, half of the Co2–Co3 pairs at 3.01 Å and half of the Co1–Co3 pairs at 3.01 Å", "energy_meV_per_magnetic_atom": 24}, {"order": "spins opposed in none of the Co2–Fe pairs at 2.50 Å, all of the Co2–Co3 pairs at 3.01 Å and none of the Co1–Co3 pairs at 3.01 Å", "energy_meV_per_magnetic_atom": 30}]}, "ground_state": {"method": "r²SCAN", "program": "dft", "energy_above_hull_meV_per_atom": 8}, "notes_on_the_results": {"notes": ["By their coarse meshes of k-points, the list's energies can be several meV off.", "The opposed moments on Ti are too small to count in the order's name, and over 0.5 μB they would make it ferrimagnetic.", "This is the lowest state found from 27 collinear starts. The list's distances and energies, per Fe or Co atom, are from rougher runs with fewer k-points, on the structure relaxed from parallel spins. With the two compared states relaxed and with the full k-points, the best other state lies 21 meV per Fe or Co atom higher. The list leaves out further states, from +33 up."]}}